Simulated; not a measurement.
{"film": "amorphous In–Ga–Zn oxide (In:Ga:Zn = 4:1:1)", "defect": "one H in an oxygen vacancy", "method": "Plane-wave PAW DFT in VASP 6.6.1, with the potentials In_d, Ga_d_GW, Zn, O and H, at 450 eV, in a periodic amorphous cell of about 72 metal atoms, made self-consistent at the one k-point (¼, ¼, ¼). Each run begins with a rough one in PBEsol, which in a charged cell gives a BRMIX warning, as it starts from neutral atoms. Every run is a single point at a structure that r²SCAN relaxed in our DFT code, in a cell that a learned potential had quenched. A defect's structure is a minimum from a search about one site. It needn't be the lowest there, nor its charge the stable one. The cell has one defect for about 100 O, and a uniform background cancels any charge. Its O are matched to the perfect film's by the least movement, which also names any vacant site, and a distance from the defect is from the nearest of that site and its H. r²SCAN and LAK are meta-GGAs, and HSE06 is a screened hybrid. A quadrupole coupling, as NMR sees it, is C_Q = eQV_zz/h, where V_zz is the largest principal value in size of the electric field gradient at the nucleus, with the atoms at rest and no spin. η is that tensor's asymmetry, from 0 to 1, and near 1 the sign of C_Q means little. Q is 2.85783 for ²H, −25.58 for ¹⁷O, 772 for ¹¹⁵In, 107 for ⁷¹Ga and 122 for ⁶⁷Zn, in mb (Pyykkö, Mol. Phys. 116, 1328, 2018), the last good to 8%. The cores are frozen, so their polarisation is left out. The atoms described are any H, any hydroxyl's O, the nearest metal to any H on metal and, where electrons are trapped, the nearby metal or pair of metals whose spheres gain most s electrons in r²SCAN. Beside an H, those must also match the metals that hold the electrons in our DFT code. If that leaves no O or no metal, the most changed one is added, which is that within 4 Å whose 1s level the defect moves most, up or down. In, Ga and Zn count as bonded to O within 2.65, 2.35 and 2.5 Å, and to H within 2.45, 2.2 and 2.25, and H to O within 1.3.", "film's_making": "The film is modelled by 7 cubic, periodic and stoichiometric cells of 174 atoms, with no surface and no hydrogen of their own. A learned potential cooled each from a melt, at 10 K/ps from 1,900 to 700 K, at no pressure. 1 more of this film's cells was dropped for beginning to crystallise. r²SCAN relaxed the cells to zero pressure, though a cube keeps a shear stress of about 1 GPa, and aged them: it put a vacancy (neutral, and +2) or a proton at each O, or a hydride beside each metal atom, relaxed, undid that and relaxed again, and kept any form that was over 0.04 eV lower with no O–O or metal–metal bond. A wider search can still find lower ones. A sputtered or ALD film isn't made so, and its structure may differ.", "known_errors": "Against PySCF's r²SCAN with all electrons in 11 small molecules, the gradients at In, Ga and Zn were on average 10 to 12% too small with the usual potentials, and 2 to 4% with semicore ones, which free the next s and p shells. With either they were about 4% too small at O, and 3% too large at H. In four cells of amorphous InGaZnO₄, semicore potentials raised In's by 10%, Ga's by 9% and Zn's by 4%. No value here is corrected for that. In five defects' cells with the usual potentials, a cutoff of 600 eV or four k-points moved an element's in r²SCAN by under 1% on average. No larger cell was tried, and no second code has repeated a film.", "lab_check": "Against seven measured couplings of Zn, Ga and O in crystalline oxides and hydroxides, r²SCAN's median miss was 20%, which misses our bar of 15%, LAK's 20% and HSE06's 18%. r²SCAN's were 20 to 26% too small at three Ga, 43% at the one Zn, and up to 17% too large at three O. With semicore potentials, which we tried afterwards, its median miss was 18%. We found none at In or H, or in a film.", "series": "Quadrupole couplings: single H atoms in oxygen vacancies in amorphous In–Ga–Zn oxide (In:Ga:Zn = 4:1:1)", "cell": {"name": "cell 1, site 140", "atoms_with_no_defect": "In48 Ga12 Zn12 O102", "side_Å": 13.16, "film's_density_g/cm³": 6.37}, "charge": "−1", "hydrogen_is": "H on metal", "metals_about_the_vacant_site_in_the_perfect_film": "InGa2", "atoms_within_4_Å_of_the_defect_or_described_below,_by_their_numbers_in_this_cell,_xyz_in_Å": "the vacant site: -2.89 -2.09 2.20; H 173: 0.00 0.00 0.00; Zn 66: -3.99 -3.04 3.09; Ga 50: -1.56 -0.57 -0.62; In 9: -1.50 -1.93 3.29; In 5: 1.01 0.07 1.54; In 40: -2.47 -3.91 0.93; In 15: -4.29 -0.44 1.12; O 114: -2.18 0.20 1.13; O 161: -0.89 0.00 -2.32; O 144: -5.32 -1.69 2.59; O 139: 1.42 -1.67 -1.54; O 115: -1.35 -2.39 -0.28; O 129: -4.51 -4.33 1.66; Ga 48: 0.89 -0.38 -2.68; O 169: 0.82 2.19 1.66; O 97: 1.55 -2.11 1.28; Ga 51: -1.83 2.02 1.12; O 103: 2.99 0.24 0.61; O 88: -1.05 2.89 -0.33; O 111: -0.23 -0.28 3.23; O 91: -1.89 -1.72 5.41; In 33: 0.62 -3.32 -0.33; O 122: -4.18 -3.86 4.82; O 150: -5.47 -1.92 -0.08; O 168: 2.23 0.93 -2.46; O 159: -3.42 -0.44 -0.98; O 127: -0.03 -3.33 4.02; O 131: -4.67 1.07 2.78; In 26: 3.24 -1.73 -0.46; O 165: -0.52 -4.66 0.98; O 108: -3.29 -4.22 -0.98; In 41: -6.51 -3.19 1.27; O 137: -4.65 -0.81 5.48; In 34: 0.72 3.89 0.36", "about_this_form": ["A wider search in r²SCAN has since found a lower form at this site and charge.", "Its H is bonded as at charge +1, and metals nearby trap the two further electrons. Except in Ga-rich films with no In, such forms nearly always lie over their site's form at +1 in HSE06, even with the Fermi level at the conduction edge."], "nuclei": [{"nucleus": "²H of atom 173", "is": "an H on metal", "neighbours_(and_how_many_O_each_metal_has)": "Ga at 1.78 Å (4 O), In at 1.84 Å (5 O); nearest O at 2.47 and 2.48 Å", "C_Q_MHz": {"r²SCAN": 0.071, "LAK": 0.073, "HSE06": 0.073}, "η": {"r²SCAN": 0.16, "LAK": 0.15, "HSE06": 0.16}}, {"nucleus": "¹⁷O of atom 159", "is": "the most changed O within 4 Å", "neighbours_(and_how_many_O_each_metal_has)": "Ga at 1.90 Å (4 O), In at 2.23 Å (5 O), In at 2.26 Å (6 O), In at 2.28 Å (6 O)", "from_the_defect_Å": 3.59, "in_the_perfect_film": "Ga at 1.85 Å (4 O), In at 2.15 Å (6 O), In at 2.20 Å (5 O), In at 2.54 Å (6 O)", "moved_from_there_Å": 0.37, "in_the_perfect_film_in_r²SCAN": {"C_Q_MHz": -2.19, "η": 0.67}, "C_Q_MHz": {"r²SCAN": 2.14, "LAK": 2.04, "HSE06": 2.21}, "η": {"r²SCAN": 0.16, "LAK": 0.17, "HSE06": 0.17}}, {"nucleus": "⁷¹Ga of atom 50", "is": "the nearest metal to an H on metal", "neighbours": "O at 1.87, 1.90, 1.92 and 2.01 Å; H at 1.78 Å; nearest metal Ga at 3.13 Å", "from_the_defect_Å": 1.78, "in_the_perfect_film": "O at 1.83, 1.85, 1.85 and 1.86 Å; nearest metal Ga at 3.13 Å", "moved_from_there_Å": 0.22, "in_the_perfect_film_in_r²SCAN": {"C_Q_MHz": -8.2, "η": 0.95}, "C_Q_MHz": {"r²SCAN": 9.1, "LAK": 9.2, "HSE06": 9.5}, "η": {"r²SCAN": 0.53, "LAK": 0.52, "HSE06": 0.46}}, {"nucleus": "¹¹⁵In of atom 9", "is": "a metal with a share of the trapped electrons", "neighbours": "O at 2.08, 2.15 and 2.16 Å; nearest metal Zn at 2.74 Å", "from_the_defect_Å": 1.78, "in_the_perfect_film": "O at 2.03, 2.05, 2.08 and 2.08 Å; nearest metal Zn at 3.25 Å", "moved_from_there_Å": 0.32, "s_electrons_gained_in_r²SCAN": 0.12, "in_the_perfect_film_in_r²SCAN": {"C_Q_MHz": 127, "η": 0.4}, "C_Q_MHz": {"r²SCAN": -302, "LAK": -314, "HSE06": -323}, "η": {"r²SCAN": 0.53, "LAK": 0.51, "HSE06": 0.54}}], "other_atoms_within_4_Å": {"columns": "the atom (and its neighbours), its distance from the defect in Å, C_Q in MHz in the perfect film in r²SCAN, the same here in r²SCAN, LAK and HSE06, and η here in r²SCAN", "rows": ["Zn 66 (3 O, was 4 O) 1.71 -20.4 -14.8 -14.5 -15.0 0.71", "In 5 (5 O and 1 H, was 6 O) 1.84 146 -57 -57 -59 0.74", "In 40 (4 O, was 5 O) 2.27 230 276 271 289 0.49", "In 15 (6 O) 2.42 -164 122 120 129 0.56", "O 114 (InGa2) 2.47 5.34 4.50 4.33 4.62 0.81", "O 161 (Ga2Zn) 2.48 5.47 5.49 5.03 5.71 0.36", "O 144 (In3Zn) 2.49 -1.86 1.79 1.74 1.84 0.40", "O 139 (In2Ga) 2.68 4.61 5.36 5.03 5.56 0.65", "O 115 (In2GaZn) 2.77 -2.87 3.20 3.03 3.37 0.63", "O 129 (In3Zn) 2.82 3.10 3.92 3.68 4.12 0.65", "Ga 48 (4 O) 2.85 20.1 18.8 18.8 19.6 0.41", "O 169 (In3, was In3Ga) 2.87 3.02 3.12 2.83 3.35 0.91", "O 97 (In4) 2.92 2.31 2.13 1.92 2.32 0.68", "Ga 51 (4 O, was 5 O) 2.95 23.0 22.5 22.8 23.3 0.59", "O 103 (In4) 3.07 -2.09 -1.94 -1.83 -2.03 0.24", "O 88 (In2Ga) 3.09 3.37 3.75 3.53 3.85 0.81", "O 111 (In3) 3.25 4.47 5.23 4.91 5.49 0.38", "O 91 (InZn3) 3.38 1.89 1.21 1.14 1.26 0.86", "In 33 (6 O) 3.40 -165 116 114 122 0.99", "O 122 (In2Zn2) 3.41 2.46 2.64 2.49 2.78 0.56", "O 150 (In4) 3.44 -1.01 0.75 0.68 0.81 0.55", "O 168 (In2Ga) 3.44 5.74 5.41 5.06 5.60 0.16", "O 127 (In2Zn2, was In2Zn) 3.62 6.16 3.95 3.68 4.17 0.38", "O 131 (In3Zn) 3.67 -2.33 2.12 1.97 2.23 0.36", "In 26 (6 O) 3.70 -182 -160 -158 -171 0.45", "O 165 (In3) 3.71 5.74 5.42 4.99 5.73 0.52", "O 108 (In3Zn) 3.85 -2.12 -2.17 -1.97 -2.37 0.72", "In 41 (6 O) 3.89 306 234 232 245 0.49", "O 137 (In2Zn) 3.93 5.05 5.04 4.63 5.30 0.22", "In 34 (6 O) 3.97 169 -179 -177 -190 0.88"]}, "run_times": ["r²SCAN ground state, with core levels and field gradients, in VASP, 2 runs (174 atoms): 475 to 596 s each on 16 vCPUs (AMD EPYC, Intel Xeon).", "LAK ground state, with core levels and field gradients, in VASP (174 atoms): 961 s on 16 vCPUs (AMD EPYC).", "HSE06 ground state, with core levels and field gradients, in VASP (174 atoms): 2,791 s on 16 vCPUs (Intel Xeon)."]}